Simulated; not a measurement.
{"formula": "KLiTlBi", "space_group": "R3m", "property": "relaxed structure and formation energy", "method": {"name": "r²SCAN+rVV10", "program": "dft"}, "notes": ["A learned potential took the relaxation's first steps, and DFT finished it. No distortion of lower symmetry was looked for, except any that an order of spins or orbitals brings, so the crystal may be unstable against one.", "The values with spin–orbit coupling rest on a further run, with no atom moved. All the others leave it out. The states at the Fermi level that it has with the coupling are averaged over about 0.1 eV.", "The hull is built from a list of measured and predicted phases of these elements, in the same method. Most of those were relaxed by a learned potential and then loosely by DFT, which in a few left the potential's cell as it was.", "Without spin–orbit coupling, which lowers free atoms of Tl, Pb, Bi and Po, the cohesive energy is too high.", "The formation energy is relative to bcc K, bcc Li, hcp Tl and rhombohedral Bi.", "Our list of phases has no other structure of this formula, so none was compared.", "Without spin–orbit coupling, the gap in r²SCAN+rVV10 of a compound of Pb, Bi or Po can be far wider than the real one, as it is in PbTe and Bi₂Te₃.", "With spin–orbit coupling a gap in r²SCAN+rVV10 is usually too narrow, so it needn't be nearer the real one than the gap without."], "caution": "Some of these results are doubtful; see the notes after them.", "values": {"formation_energy_eV_per_atom": -0.397, "energy_above_hull_meV_per_atom": 27, "cohesive_energy_eV_per_atom": 2.26, "band_gap_eV": 0.22, "gap_is_direct": false, "least_direct_gap_eV": 1.11, "density_g_per_cm3": 5.84, "volume_Å3_per_atom": 32.67, "magnetic_order": "none", "formation_energy_with_spin_orbit_eV_per_atom": -0.398, "band_gap_with_spin_orbit_eV": 0.0, "states_at_fermi_level_with_spin_orbit_per_eV_per_atom": 0.07, "dimensions_of_bonding": 3, "is_polar": true, "nearest_neighbours_Å": {"Li–Bi": 2.79, "Li–Tl": 3.22, "K–Tl": 3.61}, "neighbours": {"K": "3 Tl at 3.61 Å, 3 Bi at 3.71 Å and 4 Li (3 at 3.79 and 1 at 3.89 Å)", "Li": "3 Bi at 2.79 Å, 3 Tl at 3.22 Å and 4 K (3 at 3.79 and 1 at 3.89 Å)", "Tl": "3 Li at 3.22 Å, 3 Bi at 3.29 Å and 3 K at 3.61 Å", "Bi": "3 Li at 2.79 Å, 3 Tl at 3.29 Å and 3 K at 3.71 Å"}, "lowest_mixture_of_other_formulas": [{"formula": "Li3Bi", "space_group": "Fm-3m", "share_of_atoms": 0.333, "formation_energy_eV_per_atom": -0.62, "structure_is_from": "the Materials Project"}, {"formula": "K2TlBi", "space_group": "Pbcm", "share_of_atoms": 0.333, "formation_energy_eV_per_atom": -0.406, "structure_is_by_analogy": true}, {"formula": "KTlBi", "space_group": "C2/m", "share_of_atoms": 0.25, "formation_energy_eV_per_atom": -0.326, "structure_is_from": "Alexandria"}, {"formula": "Tl", "share_of_atoms": 0.083}], "energy_above_that_mixture_meV_per_atom": 27}, "structure": {"cell": {"a": 4.833, "c": 19.383}, "sites": [["K", "3a", 0, 0, 0], ["Li", "3a", 0, 0, 0.2009], ["Tl", "3a", 0, 0, 0.7847], ["Bi", "3a", 0, 0, 0.5409]], "relaxed_in": "r²SCAN+rVV10", "before_relaxation": {"source": "a calculated one from the Alexandria database", "space_group": "R3m", "cell": {"a": 4.91, "c": 19.853}, "sites": [["K", "3a", 0, 0, 0], ["Li", "3a", 0, 0, 0.2013], ["Tl", "3a", 0, 0, 0.7885], ["Bi", "3a", 0, 0, 0.5439]]}}, "notes_on_the_results": {"notes": ["With a gap as narrow as this crystal's, r²SCAN+rVV10 can put the wrong valley lowest, as it does in Ge.", "No moments survive from a start with parallel spins.", "The band gap is indirect, from a point near k = (0.08, 0.08, 1.5) to a point near k = (0, 0.31, 0.39). The least direct gap lies at a point near k = (0, 0.11, 1.4). Here k is in the reciprocal axes of the conventional cell.", "With spin–orbit coupling it has no gap, as the valence and conduction bands overlap by at least 0.29 eV."], "on_the_method": {"known_error": "On compounds with a large volume per atom in our tests, it missed measured formation enthalpies by 0.06 eV per atom and volumes by 1.7% on average. Its competing phases and elements may have used any of our builds. Put on one zero, their energies agreed within 0.13 meV per atom in nine of ten, but about one magnetic run in fifty ended in another state."}}, "run_times": {"relaxation_and_ground_state": ["The learned potential PET-MAD, first guess at the structure, which DFT may not use (4 atoms): 11 s on 4 vCPUs (Intel Xeon).", "r²SCAN+rVV10 single point, 5 runs (4 atoms): from 11 s (108 k-points, light settings) to 15 s (108 k-points, spin-polarised) on 4 vCPUs (Intel Xeon), summing to 64 s.", "r²SCAN+rVV10 relaxation (4 atoms, 196 k-points, 6 steps): 15 s on 4 vCPUs (Intel Xeon).", "r²SCAN+rVV10 single point with band energies, 3 runs (4 atoms, 196 k-points): from 10 s (bands at 45 k-points) to 20 s (bands at 153 k-points) on 4 vCPUs (Intel Xeon), summing to 42 s.", "r²SCAN+rVV10+SOC single point with band energies (4 atoms, 108 k-points, bands at 12 k-points): 21 s on 4 vCPUs (Intel Xeon).", "r²SCAN+rVV10+SOC single point with density of states (4 atoms, 1,323 k-points): 18 s on 16 vCPUs (Intel Xeon).", "Together these used 15 vCPU-minutes."]}}